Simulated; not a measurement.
{"formula": "K2NiTeO6", "space_group": "R3", "property": "band gap", "method": {"name": "HSE06, without phonons or spin–orbit coupling, but for the values that name the coupling", "program": "dft", "known_error": "In our tests on eight compounds of Cr, Fe, Co or Ni without moments, HSE06's gap was always wider than the measured one, by 0.5 to 2.3 eV, about as much as it lay above plain r²SCAN's."}, "notes": ["If this gap lies between the filled and the empty d levels of Ni, HSE06 may overstate it, since in pyrite it sets such levels over 1 eV farther apart than GW does (Zhang and Jiang, 2021, Front. Chem. 9, 747972).", "HSE06's band edges were sought on its k-mesh, at points where the ground state's bands lie at or near their edges, and where its own levels pointed to a narrower gap. So a place that symmetry doesn't fix is usually taken from those bands, and is only rough.", "Coordinates of k are in the reciprocal axes of the conventional cell."], "values": {"band_gap_eV": 3.1, "gap_type": "indirect", "valence_top_at": "zone-boundary point k = (0.5, 0, 0.5)", "conduction_bottom_at": "near k = (0.68, −0.34, 0.14)", "least_direct_gap_eV": 3.15, "least_direct_gap_at": "near k = (0.68, −0.34, 0.14)", "band_gap_with_spin_orbit_eV": 3.06}, "structure": {"cell": {"a": 5.129, "c": 18.313}, "sites": [["K", "3a", 0, 0, 0], ["K", "3a", 0, 0, 0.2876], ["Ni", "3a", 0, 0, 0.4769], ["Te", "3a", 0, 0, 0.8081], ["O", "9b", 0.0036, 0.3906, 0.2014], ["O", "9b", 0.0087, 0.6153, 0.0837]], "relaxed_in": "r²SCAN+U (U = 2.4 eV on Ni)", "starting_structure": "a calculated one from the Open Quantum Materials Database"}, "ground_state": {"method": "r²SCAN+U", "program": "dft", "energy_above_hull_meV_per_atom": 61, "band_gap_eV": 1.89, "band_gap_with_spin_orbit_eV": 1.86, "magnetic_order": "none"}, "notes_on_the_results": {"notes": ["The gap with spin–orbit coupling is HSE06's, less the 0.04 eV that the coupling takes from the gap in r²SCAN on this structure."]}, "run_times": {"this_property": ["HSE06 single point with band energies (10 atoms, 81 k-points, bands at 6 k-points): 26 s on 16 vCPUs (Intel Xeon).", "r²SCAN single point, 2 runs (10 atoms): 6 s (81 k-points) and 12 s (320 k-points) on 4 vCPUs (Intel Xeon).", "r²SCAN single point with band energies, 3 runs (10 atoms, 81 k-points): from 12 s to 22 s (both of those: bands at 45 k-points) on 4 vCPUs (Intel Xeon), summing to 50 s.", "r²SCAN+SOC single point with band energies (10 atoms, 81 k-points, with a search for the band edges over many further k-points): 20 s on 16 vCPUs (Intel Xeon).", "Together these used 17 vCPU-minutes.", "Of these, the runs added for a hybrid functional (methods run: HSE06) used 6.9 vCPU-minutes.", "Of these, the runs added for a study of the band edges with spin–orbit coupling (methods run: r²SCAN, r²SCAN+SOC) used 9.9 vCPU-minutes.", "A calculation may also rest on runs that weren't added for it."]}}